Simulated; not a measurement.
{"formula": "LaFeAsO", "space_group": "P4/nmm", "property": "electric field gradients and quadrupole couplings", "method": {"name": "r²SCAN", "program": "dft", "known_error": "In our tests on 74 crystals, none a known magnet or with a U, 83 quadrupole couplings lay typically 10% from the measured ones, but small ones can be far off, and in four salts with nearly degenerate d orbitals Fe's Mössbauer splittings were mostly 1.6 to 3 times too large."}, "notes": ["The gradients are for atoms at rest. Vzz is the tensor's principal value of largest size. A coupling is the size of eQVzz/h, for the isotope's tabulated quadrupole moment Q (Stone, IAEA, INDC(NDS)-0833, 2021).", "The gradients are those of the magnetic state, whose order, uneven filling of the orbitals or slight distortion can give a site a gradient or an asymmetry that the structure's symmetry forbids. Where it makes a site's atoms differ, the largest is given. An NQR line leaves out the hyperfine field of that order, which would split it.", "The remaining notes are on the crystal's structure and ground state.", "In square sheets of Fe in tetrahedra, r²SCAN gives moments that are too large, and often a gap. Real crystals with such sheets are mostly metals, with smaller moments or, as in FeSe and LiFeAs, no magnetic order.", "r²SCAN can choose the wrong magnetic order, or give one to a crystal that really has none."], "caution": "The crystal's structure or ground state is in some doubt; see the notes after the results.", "structure": {"origin_choice": 2, "cell": {"a": 4.06, "c": 8.882}, "sites": [["La", "2c", 0.25, 0.25, 0.3617], ["Fe", "2a", 0.75, 0.25, 0], ["As", "2c", 0.25, 0.25, 0.8454], ["O", "2b", 0.75, 0.25, 0.5]], "relaxed_in": "r²SCAN", "starting_structure": "a measured one from the Crystallography Open Database"}, "values": {"sites": {"La": {"Vzz_1e21_V_per_m2": 5.68, "asymmetry": 0.3, "isotope": "139La", "quadrupole_coupling_size_MHz": 28.3, "highest_NQR_line_MHz": 6.01}, "Fe": {"Vzz_1e21_V_per_m2": 1.97, "asymmetry": 0.77}, "As": {"Vzz_1e21_V_per_m2": -2.47, "asymmetry": 0.22, "Vzz_axis": "along c", "isotope": "75As", "quadrupole_coupling_size_MHz": 18.6, "highest_NQR_line_MHz": 9.36}, "O": {"Vzz_1e21_V_per_m2": 0.96, "asymmetry": 0.57, "isotope": "17O", "quadrupole_coupling_size_MHz": 0.596, "highest_NQR_line_MHz": 0.169}}}, "ground_state": {"method": "r²SCAN", "program": "dft", "energy_above_hull_meV_per_atom": 0, "magnetic_order": "antiferromagnetic"}, "notes_on_the_results": {"notes": ["By Löwdin's projections, As's p orbital along the axis of Vzz holds 1.40 electrons, and the two across it 1.37 each on average. These counts move charge from anions to cations, so they compare only between sites with like neighbours, and to about 0.03 electron. So small an imbalance says little about the gradient.", "The remaining notes are on the crystal's structure and ground state.", "In its magnetic order, a distortion strains the crystal by up to 1.1%, which is averaged out in the structure that is given."]}, "run_times": {"this_property": ["r²SCAN single point with electric field gradients (16 atoms, 147 k-points, spin-polarised): 32 s on 16 vCPUs (AMD EPYC).", "r²SCAN single point (16 atoms, 147 k-points, spin-polarised): 42 s on 16 vCPUs (AMD EPYC).", "Together these used 20 vCPU-minutes."]}}